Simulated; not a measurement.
{"formula": "LiCuCrF6", "space_group": "C2/c", "property": "relaxed structure and formation energy", "method": {"name": "r²SCAN+U (U = 1 eV on Cr)", "program": "dft", "known_error": "On oxides and halides with a U in our tests, it missed measured formation enthalpies by 0.03 eV per atom and volumes by 1% on average. Its competing phases and elements may have used any of our builds. Put on one zero, their energies agreed within 0.13 meV per atom in nine of ten, but about one magnetic run in fifty ended in another state."}, "notes": ["A learned potential took the relaxation's first steps, and DFT finished it. No distortion of lower symmetry was looked for, except any that an order of spins or orbitals brings, so the crystal may be unstable against one.", "The hull is built from a list of measured and predicted phases of these elements, in the same method. Most of those were relaxed by a learned potential and then loosely by DFT, which in a few left the potential's cell as it was.", "The energies of the metals with a U, and of O₂, F₂ and Cl₂, each have a shift that is fitted to measured formation enthalpies.", "In our tests on fluorides of Cr and Co, the method favoured the metal's higher valence by about 0.2 eV per metal atom, which bears on the energy above the hull.", "A label such as F1 counts that element's sites, in the structure's order.", "The formation energy is relative to bcc Li, fcc Cu, Cr's fitted energy and F₂'s fitted energy.", "Our list of phases has no other structure of this formula, so none was compared.", "r²SCAN+U can choose the wrong magnetic order, or give one to a crystal that really has none."], "caution": "Some of these results are doubtful; see the notes after them.", "values": {"formation_energy_eV_per_atom": -2.671, "energy_above_hull_meV_per_atom": 15, "band_gap_eV": 0.92, "gap_is_direct": false, "least_direct_gap_eV": 0.97, "density_g_per_cm3": 4.15, "volume_Å3_per_atom": 10.52, "magnetic_order": "ferrimagnetic", "kind_of_order_is_decided_in_this_method": false, "net_moment_μB_per_formula_unit": 2.0, "dimensions_of_bonding": 3, "is_polar": false, "nearest_neighbours_Å": {"Cr–F": 1.88, "Li–F": 1.9, "Cu–F": 1.94}, "neighbours": {"Li": "6 F (2 at 1.90, 2 at 2.03 and 2 at 2.04 Å) [LiF₆ octahedron, angles 83 to 96°]", "Cu": "6 F (2 at 1.94, 2 at 1.96 and 2 at 2.25 Å) [CuF₆ octahedron, uneven bonds]", "Cr": "6 F (2 at 1.88, 2 at 1.92 and 2 at 1.94 Å) [CrF₆ octahedron]", "F1": "1 Cr at 1.94 Å, 1 Cu at 1.94 Å and 1 Li at 2.03 Å", "F2": "1 Cr at 1.88 Å, 1 Li at 1.90 Å and 1 Cu at 2.25 Å", "F3": "1 Cr at 1.92 Å, 1 Cu at 1.96 Å and 1 Li at 2.04 Å"}, "shortest_distances_of_other_pairs_Å": {"Li–Cr": 2.84, "Cu–Cr": 3.52, "Li–Cu": 3.6}, "lowest_mixture_of_other_formulas": [{"formula": "LiCrF4", "space_group": "P2_1/c", "share_of_atoms": 0.667, "formation_energy_eV_per_atom": -3.106, "structure_is_by_analogy": true}, {"formula": "CuF2", "space_group": "P2_1/c", "share_of_atoms": 0.333, "formation_energy_eV_per_atom": -1.847, "structure_is_from": "the Materials Project"}], "energy_above_that_mixture_meV_per_atom": 15}, "structure": {"cell": {"a": 4.851, "b": 8.791, "c": 8.88, "beta": 91.27}, "sites": [["Li", "4e", 0, 0.3223, 0.25], ["Cu", "4a", 0, 0, 0], ["Cr", "4e", 0, 0.6539, 0.25], ["F", "8f", 0.1732, 0.4951, 0.3698], ["F", "8f", 0.1739, 0.1925, 0.8638], ["F", "8f", 0.1793, 0.1523, 0.3737]], "relaxed_in": "r²SCAN+U (U = 1 eV on Cr)", "before_relaxation": {"source": "a calculated one from the Alexandria database", "space_group": "P-31c", "cell": {"a": 5.06, "c": 8.935}, "sites": [["Li", "2c", "1/3", "2/3", 0.25], ["Cu", "2b", 0, 0, 0], ["Cr", "2d", "2/3", "1/3", 0.25], ["F", "12i", 0.0116, 0.3433, 0.6301]]}}, "notes_on_the_results": {"notes": ["The crystal's relaxation began in space group P-31c with 18 atoms in the primitive cell, and didn't keep that symmetry.", "Through its 6 F, Li shares edges with 3 Cr, and corners with 6 Cu. Through its 6 F, Cu shares corners with 6 Li and 6 Cr. Through its 6 F, Cr shares edges with 3 Li, and corners with 6 Cu.", "The magnetic order is undecided, since the lowest states are too close to rank with confidence.", "The gap depends on the order: in r²SCAN+U and on the same k-points, another state, with opposed spins and no net moment, has a gap that is 0.18 eV wider.", "Occupations of the d shells' natural orbitals, out of 1 for each spin, with U = 1 eV on Cr: Cr, majority 0.97 × 3, 0.25, 0.24 and minority 0.20, 0.19, 0.09 × 3.", "The band gap is indirect, from a point near k = (0.28, 0, −0.25) to the zone-boundary point k = (0, 1, 0). Both edges of the gap belong to the majority spin. The least direct gap within one spin lies at Γ. Here k is in the reciprocal axes of the conventional cell.", "The crystal has moments on Cu, which has no U, and in our tests on such compounds the gap in r²SCAN+U was typically a third of HSE06's."]}, "run_times": {"relaxation_and_ground_state": ["The learned potential PET-OMat, first guess at the structure, which DFT may not use (18 atoms): 14 s on 4 vCPUs (AMD EPYC).", "r²SCAN+U single point, 4 runs (18 atoms, spin-polarised): from 28 s (75 k-points) to 48 s (192 k-points, light settings) on 4 vCPUs (Intel Xeon), summing to 2.6 min.", "r²SCAN+U single point, 4 runs (18 atoms, spin-polarised): from 13 s (196 k-points, light settings) to 56 s (600 k-points) on 16 vCPUs (Intel Xeon), summing to 1.8 min.", "r²SCAN+U search for the lowest filling of the orbitals (18 atoms, 18 k-points, spin-polarised, light settings): 55 s on 4 vCPUs (Intel Xeon).", "r²SCAN+U relaxation (18 atoms, 320 k-points, spin-polarised, 5 steps): 2.1 min on 16 vCPUs (Intel Xeon).", "r²SCAN+U single point (18 atoms, 196 k-points, light settings): 17 s on 4 vCPUs (Intel Xeon).", "r²SCAN+U single point, 21 runs (spin-polarised): from 10 s (18 atoms, 196 k-points, light settings) to 2.1 min (36 atoms, 108 k-points) on 16 vCPUs (Intel Xeon), summing to 14 min.", "r²SCAN+U relaxation, 5 runs (spin-polarised): from 19 s (36 atoms, 24 k-points, 6 steps) to 2.5 min (36 atoms, 54 k-points, 12 steps) on 16 vCPUs, summing to 6.3 min.", "r²SCAN+U single point with band energies, 2 runs (18 atoms, 245 k-points, spin-polarised): 24 s (bands at 24 k-points) and 65 s (bands at 190 k-points) on 16 vCPUs (Intel Xeon).", "Together these used 7.2 vCPU-hours."]}}